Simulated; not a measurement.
{"step": "SiBrN(CH3)2* → SiN(CH3)2* + Br*", "face": "TiSi(210)", "about": "Part of a network of reactions for the thermal atomic layer deposition of TiSi on itself. The slab was cut from the crystal at rev-vdW-DF2's lattice (a = 6.520, b = 3.632, c = 4.994 Å), and is 8.2 Å thick, with its lowest 56% of atoms held and Si outermost. In rev-vdW-DF2 it had the lowest surface energy of 38 endings of 9 low-index faces that aren't polar, each in its smallest cell, at chemical potentials midway between those of the film's equilibria with its two neighbouring solids. In rev-vdW-DF2's tests of this slab with Cl, CO and an adatom, a finer k-mesh than the energies' moved an energy of adsorption by up to 0.005 eV (0.3%), a wider cell (where the site was the same) by 0.006 eV (0.4%), and more held layers by 0.03 eV (1.6%), where the percentages are of those energies' mean size.", "method": "Plane-wave PAW DFT in our DFT code. rev-vdW-DF2 made the structures and vibrations, from starts that learned potentials proposed, and r²SCAN+rVV10, optB88-vdW and RPBE are single points on those structures. optB88-vdW is close kin to rev-vdW-DF2, so their agreement shows little, and RPBE has no dispersion, so it binds large fragments too weakly. A star marks what is adsorbed. Each fragment is alone in its cell on a clean face, where a film that grows is crowded and rough. Energies are electronic, with no zero-point energy unless they say so. The slab is Ti32Si32, with its lowest 36 atoms held, in a cell of 0.97 nm² by 25 Å, with a dipole correction. Its k-mesh is 2×2 shifted for structures and 3×3 shifted for energies, which are extrapolated from a Gaussian smearing of 0.2 eV. Each energy had a search for lower electronic states. rev-vdW-DF2's also tested for a magnet, and the other methods have spin only where it found one. Wavenumbers are with the slab held still, so by the reduced mass the stretch of a bond to one of its atoms is too low, by up to about half where that atom is much the lighter. Reactants and products are each at their lowest found, and apart, from runs that aren't among those timed here. Atoms count as bonded within 1.22 times the sum of their covalent radii plus 0.1 Å, and hollows of different stacking aren't told apart.", "search": "The learned potential PET-MAD began 18 scans and 40 guesses with the bonds half made, and refined the lowest, which it also tried at 24 other places. Another learned potential climbed from 32 copies of the lowest tops. DFT tried 4 of the lowest paths, and a lower one may exist. Moves between sites and conformers are taken to be faster than the step. One calculator jumped between all these structures, which is the likely cause of any warning on its trajectory's energy.", "known_errors": ["Against 15 barriers of small molecules on Ru, Rh, Ir and NiAl, derived from measurements (three are those of functionals that match molecular beams, one of them RPBE), the mean absolute error was 0.41 eV (46% of the mean size) in rev-vdW-DF2, 0.50 (55%) in r²SCAN+rVV10, 0.35 (39%) in optB88-vdW and 0.16 (18%) in RPBE. On average rev-vdW-DF2 put the 7 from the gas 0.56 eV (77%) too low, the 5 splittings on the surface 0.29 eV (31%) too low and the 3 recombinations 0.28 eV (22%) too high. In rev-vdW-DF2, 29 differences between them of over 0.2 eV (0.87 on average) were 58% off, and 86% had the right sign. So rev-vdW-DF2 missed our pass mark (0.2 eV and 25%, with differences under 50% off and 85% right in sign). RPBE met it. Trends between faces are barely tested. No measured case had a halogen, a precursor or a large ligand, or was on Mo or a silicide.", "A random 162 steps were searched again on PET-MAD alone, about three times as hard and from another seed. In rev-vdW-DF2 its top was over 0.1 eV lower (about 14% of a typical barrier) in 24, and that much higher in 11. Only 10 of the lower ones were converged saddles that lead to the products, and those were at most 0.5 eV lower.", "As a test of the program alone, VASP made r²SCAN+rVV10 single points on the same structures for 1099 steps of smaller fragments without spin. Its barriers differed from our DFT code's by a mean 0.004 eV (0.6% of their mean size), and by at most 0.03."], "outcome": "The top is a saddle that was converged on DFT's forces, with a negative curvature along its mode. DFT relaxations from its two sides gave the structures before and after it. Those could stop at 0.05 eV/Å, so either may be a shelf and no true minimum.", "top_above_the_reactants_eV": {"rev-vdW-DF2": 0.04, "r²SCAN+rVV10": 0.09, "optB88-vdW": 0.02, "RPBE": 0.08, "range": "0.07 eV, of values near zero (0.07 eV without RPBE)"}, "reaction_energy_eV": {"rev-vdW-DF2": -0.03, "r²SCAN+rVV10": -0.03, "optB88-vdW": -0.09, "RPBE": -0.1, "range": "0.07 eV, of values near zero (0.06 eV without RPBE)", "signs": "too near zero to tell"}, "rates": {"about": "By transition-state theory, at kT/h over the highest in free energy of the top and the two sides, with no tunnelling, diffusion or count of equivalent paths. Where two fragments meet, a constant is per site, and is to be multiplied by both coverages. The adsorbate's atoms vibrate harmonically on a rigid slab, with imaginary modes and those under 50 cm⁻¹ raised to that, which understates the entropy of what is loosely bound.", "°C": [200, 300, 400], "forward": {"rev-vdW-DF2_zero_point_change_to_the_top_eV": -0.01, "rev-vdW-DF2_prefactor_over_the_top_at_300_°C_per_s": "4.1e+12", "log10_rate_constant_per_s": {"rev-vdW-DF2": [12.3, 12.3, 12.4], "r²SCAN+rVV10": [11.7, 11.9, 12.0], "optB88-vdW": [12.5, 12.6, 12.6], "RPBE": [11.9, 12.1, 12.2], "range": [0.8, 0.7, 0.6], "range_without_RPBE": [0.8, 0.7, 0.6]}}, "backward": {"rev-vdW-DF2_zero_point_change_to_the_top_eV": -0.01, "rev-vdW-DF2_prefactor_over_the_top_at_300_°C_per_s": "3.1e+12", "log10_rate_constant_per_s": {"rev-vdW-DF2": [11.7, 11.9, 12.0], "r²SCAN+rVV10": [11.3, 11.5, 11.6], "optB88-vdW": [11.4, 11.6, 11.8], "RPBE": [10.7, 11.0, 11.3], "range": [1.0, 0.9, 0.7], "range_without_RPBE": [0.4, 0.4, 0.4]}}}, "in_rev-vdW-DF2": {"apart": {"SiBrN(CH3)2*": "N to 1 Ti; Si to 1 Si and 2 Ti; Br to 1 Ti", "Br*": "Br to 1 Ti", "SiN(CH3)2*": "N to 1 Ti; Si to 1 Si and 2 Ti"}, "along_the_path": {"before": {"eV_against_the_top_on_the_structures_mesh": -0.05, "parting_Si10–Br11_Å": 2.49, "bonded": "N to 1 Ti; Si to 1 Si and 2 Ti; Br to 1 Ti"}, "top": {"eV_against_the_top_on_the_structures_mesh": 0.0, "parting_Si10–Br11_Å": 2.92, "bonded": "N to 1 Ti; Si to 1 Si and 2 Ti; Br to 1 Ti"}, "after": {"eV_against_the_top_on_the_structures_mesh": -0.27, "parting_Si10–Br11_Å": 4.28, "bonded": "N to 1 Ti; Si to 1 Si and 2 Ti; Br to 1 Ti"}}, "at_the_top": {"bonds_to_the_slab_Å": {"N5–Ti(s)": [2.28], "Si10–Ti(s)": [2.44, 2.77], "Si10–Si(s)": [2.77], "Br11–Ti(s)": [2.59]}, "own_bonds_Å": {"C1–N5": 1.49, "N5–C6": 1.49, "N5–Si10": 1.84}, "bader_charge_e": -0.69, "bader_charges_e": {"C1": 0.29, "N5": -1.4, "C6": 0.28, "Si10": 0.61, "Br11": -0.58}, "work_function_eV": {"clean": 4.59, "with_it": 4.23}, "d_band_centre_of_the_bonded_atoms_when_clean_eV": 1.03, "largest_move_of_a_slab_atom_Å": 0.25, "wavenumbers_cm-1": "69i 55 58 99 131 144 172 188 213 217 277 303 349 421 570 892 999 1073 1087 1127 1202 1383 1409 1422 1424 1439 1444 2910 2913 2977 2982 3012 3025", "structure_Å": "C1 0.00 0.00 2.58; H2 -0.14 -0.88 1.94; H3 0.38 -0.33 3.56; H4 -0.97 0.49 2.72; N5 0.94 0.97 1.96; C6 1.06 2.13 2.88; H7 0.09 2.67 2.90; H8 1.83 2.83 2.53; H9 1.30 1.79 3.90; Si10 2.56 0.30 1.38; Br11 2.63 -2.44 2.36; Ti(s) 0.68 1.54 -0.23; Si(s) 1.25 -0.87 -0.77; Ti(s) 3.60 0.29 -0.82; Ti(s) 2.96 -2.84 -0.17"}}, "run_times": ["a search for a fragment's poses with the learned potential PET-MAD (75 atoms): 359 s on 16 vCPUs (Intel Xeon).", "a search for a step's saddles with the learned potential PET-MAD (75 atoms): 321 s on 16 vCPUs (Intel Xeon).", "rev-vdW-DF2 search for a saddle and its ends in our DFT code, with the learned potential PET-MAD choosing the steps, 2 runs (75 atoms): 250 to 428 s each on 16 vCPUs (AMD EPYC).", "rev-vdW-DF2 relaxation of a slab in our DFT code (64 atoms): 52 s on 16 vCPUs (Intel Xeon).", "rev-vdW-DF2 single point on a slab in our DFT code, with a search for lower electronic states, 3 runs (64 to 75 atoms): 60 to 227 s each on 16 vCPUs (AMD EPYC, Intel Xeon).", "r²SCAN+rVV10 single point on a slab in our DFT code, with a search for lower electronic states, 2 runs (64 to 75 atoms): 94 to 346 s each on 16 vCPUs (AMD EPYC, Intel Xeon).", "optB88-vdW single point on a slab in our DFT code, with a search for lower electronic states, 2 runs (64 to 75 atoms): 72 s each on 16 vCPUs (AMD EPYC, Intel Xeon).", "RPBE single point on a slab in our DFT code, with a search for lower electronic states, 2 runs (64 to 75 atoms): 28 to 32 s each on 16 vCPUs (AMD EPYC, Intel Xeon).", "searches for saddles and their ends with a learned potential, and not DFT (75 atoms): 22 s on one shared H100.", "rev-vdW-DF2 force constants of an adsorbate by finite differences in our DFT code, 2 runs (75 atoms): 416 to 782 s each on 16 vCPUs (AMD EPYC, Intel Xeon)."]}